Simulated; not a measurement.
{"formula": "Cu2BeSnS4", "space_group": "I-42m", "property": "electronic permittivity and Born charges", "method": {"name": "HSE06 perturbation theory, with the ions held, on the structure from r²SCAN", "program": "dft", "known_error": "In our tests of HSE06 on 19 crystals without moments, the electronic permittivity was typically 2% from the measured one, and at worst 35% too low."}, "notes": ["The indices and the reflectance, at normal incidence, hold well below the gap and above the vibrations, and the polarisability is by Clausius and Mossotti's relation. A single permittivity is a mean over directions, and the single index and the reflectance follow from the mean electronic permittivity. The principal indices are listed lowest first, and the birefringence is their spread.", "Tensors have x along a and y in the plane of a and b, and a Born tensor is that of the atom at its site's listed position, with a row for each direction of the field.", "The structure's stability wasn't tested in HSE06.", "The remaining notes are on the crystal's structure and ground state.", "The ground state's two gaps alone don't show whether spin–orbit coupling has inverted the bands.", "r²SCAN puts Cu's and Ag's filled d levels too high, so such a compound's gap is typically 0.6 to 1.1 eV too narrow, and can close."], "caution": "Some of these results are doubtful; see the notes after them.", "structure": {"cell": {"a": 5.23, "c": 10.712}, "sites": [["Cu", "4d", 0, 0.5, 0.25], ["Be", "2a", 0, 0, 0], ["Sn", "2b", 0, 0, 0.5], ["S", "8i", 0.2243, 0.2243, 0.1255]], "relaxed_in": "r²SCAN", "starting_structure": "a calculated one, made by putting other elements into a structure from the Materials Project or the Crystallography Open Database and relaxing it with the learned potential PET-OMat"}, "values": {"electronic_permittivity": 6.82, "refractive_index": 2.61, "principal_refractive_indices": [2.602, 2.602, 2.629], "birefringence": 0.027, "reflectance_below_the_gap": 0.199, "electronic_polarisability_Å3_per_formula_unit": 23.1, "electronic_permittivity_tensor": [[6.77, 0, 0], [0, 6.77, 0], [0, 0, 6.91]], "born_charges_e": [{"site": "Cu", "mean": 0.71, "tensor": [[0.71, 0.08, 0], [-0.08, 0.71, 0], [0, 0, 0.7]]}, {"site": "Be", "mean": 1.8, "tensor": [[1.96, 0, 0], [0, 1.96, 0], [0, 0, 1.48]]}, {"site": "Sn", "mean": 3.27, "tensor": [[3.37, 0, 0], [0, 3.37, 0], [0, 0, 3.07]]}, {"site": "S", "mean": -1.62, "tensor": [[-1.69, -0.58, -0.17], [-0.58, -1.69, -0.17], [0.12, 0.12, -1.49]]}]}, "ground_state": {"method": "r²SCAN", "program": "dft", "energy_above_hull_meV_per_atom": 26, "magnetic_order": "none"}, "notes_on_the_results": {"notes": ["Where the gap without exact exchange is narrow or closed, as it is here, HSE06's electronic permittivity can be far off.", "Spin–orbit coupling may invert the bands, and these values, which leave it out, could then be far off."]}, "run_times": {"this_property": ["HSE06 single point (8 atoms, 75 k-points): 12 s on 16 vCPUs (AMD EPYC).", "HSE06 DFPT permittivity and Born charges with their ground state (8 atoms, 75 k-points): 8.9 min on 16 vCPUs (AMD EPYC).", "HSE06 DFPT permittivity and Born charges with their ground state (8 atoms, 245 k-points): 43 min on 32 vCPUs (AMD EPYC).", "Together these used 25 vCPU-hours."]}}